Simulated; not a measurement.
{"formula": "K2TlWBr8", "space_group": "P-1", "property": "refractive index and optical absorption", "method": {"name": "r²SCAN+U+rVV10 by independent particles, moved to HSE06's gap, without excitons, local fields, phonons or spin–orbit coupling", "program": "dft", "known_error": "We have no test on magnets, and in our tests on 54 other crystals with direct gaps over 1.2 eV, it missed the refractive index measured below the gap by 3% on average."}, "notes": ["In a magnet one shift for all transitions is crude, and those within an ion's own shell, which colour many such crystals, are missing. With Tl, spin–orbit coupling could lower the edge by anything from almost nothing to about 1.2 eV, and no value from this spectrum is corrected for that. If p, d or f levels of Tl and W form a band edge, spin–orbit coupling mixes them, which can brighten a weak or forbidden transition, though not one that parity forbids, and can shrink the spread between polarisations.", "Spin–orbit coupling, which is left out, may change the gap and this spectrum.", "The onsets share the error of HSE06's gap. In our one test on a magnet of a 4d or 5d metal HSE06's gap was about 2 eV wider than the measured one, and in 44 magnetic insulators of 3d metals it missed by 0.7 eV on average.", "Coordinates of k are in the reciprocal axes of the conventional cell.", "The remaining notes are on the crystal's structure and ground state.", "The magnetic orders were compared without spin–orbit coupling, which is strong on W, and can change which is lowest.", "r²SCAN+U+rVV10 can choose the wrong magnetic order, or give one to a crystal that really has none."], "caution": "Some of these results are doubtful; see the notes after them.", "values": {"refractive_index_at_long_wavelengths": 2.34, "electronic_permittivity": 5.54, "refractive_index_at_589_nm": 2.08, "refractive_index_at_589_nm_by_polarisation": {"at 35° from c": 1.88, "at 43° from a": 1.99, "at 37° from b": 2.34}, "birefringence_at_long_wavelengths": 0.472, "birefringence_at_589_nm": 0.452, "abbe_number": null, "onset_of_direct_absorption_at_1_per_μm_eV": 0.78, "onset_above_band_gap_eV": 0.12, "onset_of_direct_absorption_at_10_per_μm_eV": 2.0, "direct_absorption_at_589_nm_per_μm": 12, "efficiency_of_an_ideal_solar_cell_0.5_μm_thick_by_direct_absorption_percent": 19.0}, "structure": {"cell": {"a": 6.363, "b": 7.81, "c": 8.844, "alpha": 91.82, "beta": 111.56, "gamma": 104.33}, "sites": [["K", "2i", 0.1434, 0.5432, 0.7806], ["Tl", "1a", 0, 0, 0], ["W", "1b", 0, 0, 0.5], ["Br", "2i", 0.2164, 0.877, 0.3521], ["Br", "2i", 0.2703, 0.3652, 0.1097], ["Br", "2i", 0.2969, 0.9718, 0.7854], ["Br", "2i", 0.2537, 0.3122, 0.5201]], "relaxed_in": "r²SCAN+U+rVV10 (U = 3 eV on W)", "starting_structure": "a calculated one from the Alexandria database"}, "ground_state": {"method": "r²SCAN+U+rVV10", "program": "dft", "energy_above_hull_meV_per_atom": 78, "magnetic_order": "ferromagnetic"}, "notes_on_the_results": {"notes": ["Every transition is moved down by 0.07 eV, which makes the least direct gap 0.78 eV, as in HSE06. The band gap in HSE06 is 0.66 eV, and without a phonon or the flip of a spin nothing is absorbed between the two.", "The transition across r²SCAN+U+rVV10's least direct gap, at a point near k = (−0.48, 0.34, 0.34), is weak: its Kane energy 2|p|²/m is 0.19 eV, as a mean over polarisations. The first transition at that point whose mean Kane energy is 1 eV or more lies 1.98 eV higher.", "Some polarisation reaches 1 per μm at 0.78 eV, and at 0.97 eV all of them do, a spread of 0.19 eV. The first polarisation lies at 5° from c and the last at 39° from a, 87° apart.", "Up to 8 eV, the mean ε₂, smoothed by 0.1 eV, has 5 peaks, of which the lowest in energy and the most prominent are 3.0 at 1.0 eV, 2.2 at 2.1 eV, 3.2 at 2.8 eV and 4.0 at 6.7 eV.", "Light of 589 nm lies above the direct gap, so the index there is the real part of a complex one, which we haven't tested and which can change fast with the wavelength. The mean index doesn't rise from 656 nm to 486, where it is 2.29 and 2.27, so it has no Abbe number.", "The mean indices, the absorption, its onsets and the efficiency are from n and k averaged over the three principal polarisations, whose permittivities are the eigenvalues of the complex tensor. The electronic permittivity is the mean of those eigenvalues in the static limit, and so needn't be the mean index squared. At 589 nm the three polarisations have indices of 1.98, 2.12 and 2.13, and coefficients 4πk/λ of 5.7, 20 and 11 per μm. The principal polarisations aren't all linear here, so their indices differ from those of linear ones, which give the birefringence. The onsets that are given for single polarisations are for linear ones, which needn't be these. Where the polarisations differ much, a real film or powder can be far from their mean, depending on its grains' size and orientation.", "Sunlight (AM1.5G) offers 61.1 mA/cm² above the band gap of 0.66 eV, of which a film 500 nm thick on a mirror, with no reflection at its front, absorbs 53.7 by direct transitions. With only the radiative loss of a perfect absorber with that gap, a film's efficiency would be 19.0%.", "Where absorption is strong near so narrow a direct gap, a small error in that gap changes the index greatly, even at long wavelengths. So the index, the permittivity and any birefringence may be far off.", "The remaining notes are on the crystal's structure and ground state.", "The crystal's relaxation moved far from the starting structure.", "The gap in r²SCAN+U+rVV10 may be too narrow, but a U on Mo or W can also open a gap in a crystal that is really a metal."]}, "run_times": {"this_property": ["HSE06 single point with band energies, 2 runs (12 atoms, 18 k-points, bands at 8 k-points, spin-polarised): 69 to 73 s each on 16 vCPUs (Intel Xeon).", "PBEsol+U single point, 6 runs (12 atoms, 8 k-points, spin-polarised): 14 to 16 s each on 4 vCPUs (Intel Xeon), summing to 88 s.", "PBEsol+U search for the lowest filling of the orbitals (12 atoms, 8 k-points, spin-polarised, light settings): 64 s on 4 vCPUs (Intel Xeon).", "r²SCAN+U+rVV10 single point with independent-particle optics (12 atoms, 120 k-points, 124 bands, k·p interpolation between the k-points, spin-polarised): 3.1 min on 16 vCPUs (Intel Xeon).", "r²SCAN+U+rVV10 single point with independent-particle optics (12 atoms, 120 k-points, 1 k-point for the optics, 25 empty bands, spin-polarised): 2.2 min on 16 vCPUs (Intel Xeon).", "Together these used 2.2 vCPU-hours."]}}